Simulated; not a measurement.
{"material": "amorphous SiO₂/largely crystalline HfO₂ with an oxide layer of 50% Al and 50% B", "family": "dipole layers between amorphous silica and largely crystalline hafnia", "design": {"dopant": "Al", "codopant": "B", "share": 50}, "added_cations_1e14_per_cm2": {"Al": 3.63, "B": 3.63}, "method": "Learned potentials made this structure. NEP89 quenched the two films, and PET-MAD relaxed them, and then, with every mass set to 25 u, melted the middle of the stack at 5000 K, held it at 3200 K for 4.5 ps, cooled it to 1400 K in 9 ps and then to 100 K, and relaxed it. r²SCAN at 500 eV (PAW, Γ point, dipole correction) then relaxed it for up to 12 steps, towards 0.12 eV/Å. Atoms tagged 0 stayed where the potentials put them, and those tagged 2 moved as one body. The undoped stacks' and crystalline oxides' values were calculated beforehand in the DFT code, with the same PAW files. A threshold shift is the vacuum step of a blank, which is the same stack with a layer of HfO₂, less this stack's.", "check_against_measurements": "This method missed its check: for six elements, differences between mean shifts were 0.32 V off, where 0.25 was allowed and predicting no change gives 0.44. That supports a large change's direction, and not its size. The other quantities are unchecked. Measured with Al alone, in other stacks: +40 mV for each 10¹⁴/cm² (Suarez-Segovia et al., IEEE Electron Device Letters), and +0.12 V for 0.56 nm of its oxide (Zheng et al., IEEE Transactions on Electron Devices, 2022). No measured shift was compared for B.", "limits": "There is no silicon channel, gate metal or fixed charge, and the layer was put at the interface by hand. The potentials have no explicit long-range electrostatics. PET-MAD's energies favour large dipoles more than r²SCAN's do, so it probably exaggerates differences between layers. The slab's free faces can set its gap. The melt's height is fixed by an assumed volume for each oxide, which the added thickness mostly repeats.", "note": "This is one small glass. Its step scatters from glass to glass by 0.6 to 1.2 V, depending on the layer, so only the mean of many is a prediction. A state's shares are as the DFT code divides it among the atoms, and another division would give other shares.", "zero_of_the_shifts": "The blank only adds HfO₂ to HfO₂, which should shift nothing, yet its vacuum step lies 0.26 ± 0.05 V from that of the stack with no layer, for an unknown cause. So the zero of these shifts is unsure by about that much, and those from the blank were mostly more negative than the measured ones.", "threshold_shift_of_all_cells_V": {"mean": 0.003, "standard_error": 0.094, "cells": 128, "mean_from_the_stack_with_no_layer": 0.268}, "r2SCAN": {"vacuum_step_hafnia_less_silica_eV": -2.359, "slab_gap_eV": 3.579, "highest_filled_state_shares": {"O": 0.94, "Si": 0.03, "Hf": 0.0, "Al": 0.0, "B": 0.03}, "lowest_empty_state_shares": {"O": 0.39, "Si": 0.0, "Hf": 0.6, "Al": 0.0, "B": 0.01}, "threshold_shift_V": 1.475, "largest_force_left_eV_per_angstrom": 0.065, "dopants": {"Al": {"effective_coordination_number": 3.82, "oxygen_bond_angstrom": 1.774, "share_of_its_oxygens_on_Si": 0.57, "share_of_its_oxygens_on_Hf": 0.64}, "B": {"effective_coordination_number": 2.98, "oxygen_bond_angstrom": 1.382, "share_of_its_oxygens_on_Si": 0.42, "share_of_its_oxygens_on_Hf": 0.5}}, "Si_O_Si_bridges": 41, "oxygens_on_one_Si": 15, "O_O_bonds": 0}, "structure_from_the_learned_potentials": {"cell_angstrom": [10.5, 10.5, 29.0], "elements": "O Si O O O O Si O O O Si O O Si O O Si Si Si O O Si O O O Si Si O Si O O O Si O O Si Si O O Si O Si O Si O O O O Si Si O O Si O O Si O O Si O O O O O O O Si O O O Si O O O Hf O O O O O Hf O O Hf O O Hf O O O Hf O O O Hf O O O Hf O Hf O O O O O O O O O O O Hf O O Hf Hf Hf O O Hf O O Hf Hf Hf Hf Hf Hf Hf O O O Hf Hf Hf O O O O O O Hf O O Al O B B O O O O O O B Al O B O O O Al Al", "tags": "01001000101100110111010010110011010010011000100000010010000101110110111111221222111211221221211221211122211212222211212222212122211111112111121211111111111111111111", "positions_angstrom": [[7.891, 5.193, 6.623], [9.311, 1.87, 10.776], [6.822, 0.282, 8.353], [1.609, 0.13, 8.303], [1.94, 1.493, 10.564], [0.536, 1.276, 6.182], [8.693, 3.921, 7.287], [8.406, 7.182, 8.324], [7.272, 9.889, 15.896], [0.491, 7.145, 8.217], [8.78, 4.738, 10.384], [7.814, 1.73, 10.162], [2.058, 3.404, 5.673], [9.74, 7.282, 9.263], [9.666, 6.106, 10.412], [7.129, 8.933, 10.202], [4.563, 2.6, 8.562], [3.63, 8.76, 14.644], [3.865, 4.383, 13.12], [7.247, 5.099, 10.776], [5.439, 8.671, 8.056], [7.675, 5.56, 16.472], [3.94, 5.146, 5.534], [1.858, 6.798, 5.944], [2.272, 6.557, 10.555], [4.308, 0.776, 6.233], [5.947, 5.942, 11.276], [8.672, 8.956, 12.532], [6.03, 9.64, 9.207], [7.02, 7.79, 6.15], [4.088, 1.11, 12.202], [10.124, 7.721, 15.592], [7.302, 1.797, 8.619], [9.743, 8.731, 9.922], [4.41, 7.724, 5.788], [0.564, 7.515, 6.62], [7.222, 8.694, 11.802], [9.622, 7.086, 5.992], [4.414, 2.258, 5.484], [3.233, 2.149, 11.292], [6.348, 9.912, 12.582], [1.221, 1.483, 9.106], [6.127, 2.892, 8.659], [3.434, 6.524, 6.27], [4.968, 6.47, 10.071], [3.928, 3.719, 7.607], [5.436, 10.142, 5.876], [4.317, 1.161, 7.825], [8.194, 6.815, 6.744], [3.628, 3.622, 6.018], [8.135, 2.38, 7.335], [4.5, 3.598, 14.385], [0.884, 2.815, 6.602], [3.536, 6.479, 7.88], [10.159, 1.563, 9.424], [1.424, 10.497, 6.681], [8.848, 4.271, 8.848], [2.868, 0.084, 5.945], [5.616, 8.594, 6.439], [9.713, 0.686, 11.815], [0.703, 9.109, 6.363], [6.544, 7.251, 12.083], [2.922, 3.374, 12.254], [4.951, 10.07, 10.397], [10.112, 3.799, 6.514], [4.074, 2.718, 10.056], [3.51, 6.917, 9.465], [1.507, 2.741, 8.118], [3.011, 8.483, 9.768], [4.95, 7.934, 15.123], [4.783, 10.175, 12.041], [3.048, 9.868, 15.736], [3.198, 8.703, 19.526], [1.366, 8.868, 17.728], [10.11, 0.615, 21.986], [8.362, 9.998, 21.699], [9.923, 3.301, 19.459], [6.61, 9.676, 23.511], [8.361, 7.275, 21.507], [8.357, 2.025, 21.5], [8.328, 10.499, 14.348], [7.7, 1.735, 17.551], [3.061, 3.323, 19.655], [4.859, 8.529, 23.088], [1.324, 6.165, 18.011], [6.537, 8.717, 19.037], [1.358, 8.531, 23.092], [1.358, 4.752, 21.702], [4.936, 0.591, 17.869], [4.859, 9.999, 21.697], [8.358, 3.276, 23.086], [6.632, 4.227, 16.051], [8.36, 4.75, 21.7], [10.16, 10.38, 14.962], [10.178, 4.898, 18.226], [3.11, 1.984, 23.456], [3.114, 7.235, 23.464], [8.498, 6.322, 17.793], [6.609, 5.864, 21.991], [3.118, 0.835, 19.803], [1.36, 2.132, 19.286], [8.754, 9.609, 18.407], [4.857, 4.751, 21.701], [6.606, 7.236, 23.459], [6.608, 1.984, 23.454], [3.278, 6.122, 19.717], [1.26, 8.674, 11.527], [4.855, 7.276, 21.504], [3.434, 5.371, 16.255], [4.857, 2.025, 21.5], [10.106, 1.982, 23.459], [1.358, 10.0, 21.699], [3.109, 0.615, 21.985], [1.356, 7.278, 21.51], [4.53, 7.85, 17.446], [8.03, 2.454, 19.475], [8.36, 8.528, 23.09], [4.943, 7.506, 19.437], [3.108, 9.677, 23.512], [1.356, 2.027, 21.502], [4.858, 3.276, 23.086], [10.111, 9.675, 23.515], [10.106, 7.233, 23.468], [1.442, 7.61, 19.385], [10.108, 5.866, 21.994], [0.93, 9.136, 15.796], [1.357, 3.278, 23.088], [6.611, 0.613, 21.984], [3.108, 5.866, 21.993], [6.87, 10.354, 17.784], [1.287, 3.654, 17.853], [4.458, 3.443, 17.559], [6.428, 3.48, 19.528], [2.92, 4.755, 18.182], [3.096, 10.144, 18.001], [4.819, 2.242, 19.288], [6.608, 4.424, 23.514], [6.605, 6.345, 19.877], [8.626, 5.946, 15.204], [10.11, 0.634, 19.753], [10.03, 6.149, 19.861], [10.108, 4.423, 23.516], [8.263, 7.534, 19.401], [3.107, 4.424, 23.516], [6.323, 6.581, 16.547], [7.83, 2.838, 16.144], [9.392, 3.458, 11.238], [5.28, 7.443, 16.364], [2.073, 7.969, 10.699], [3.921, 9.237, 13.108], [2.894, 5.56, 13.558], [8.031, 1.866, 14.739], [1.677, 0.971, 17.725], [2.262, 7.803, 14.803], [6.692, 0.883, 19.817], [9.936, 6.393, 15.343], [10.144, 9.426, 11.446], [8.773, 4.106, 16.974], [9.746, 9.88, 19.299], [10.201, 8.699, 19.859], [5.1, 4.982, 12.238], [0.516, 5.56, 15.356], [4.809, 4.162, 15.964], [2.207, 5.988, 15.039]]}, "structure_after_r2SCAN": {"cell_angstrom": [10.5, 10.5, 29.0], "elements": "O Si O O O O Si O O O Si O O Si O O Si Si Si O O Si O O O Si Si O Si O O O Si O O Si Si O O Si O Si O Si O O O O Si Si O O Si O O Si O O Si O O O O O O O Si O O O Si O O O Hf O O O O O Hf O O Hf O O Hf O O O Hf O O O Hf O O O Hf O Hf O O O O O O O O O O O Hf O O Hf Hf Hf O O Hf O O Hf Hf Hf Hf Hf Hf Hf O O O Hf Hf Hf O O O O O O Hf O O Al O B B O O O O O O B Al O B O O O Al Al", "tags": "01001000101100110111010010110011010010011000100000010010000101110110111111221222111211221221211221211122211212222211212222212122211111112111121211111111111111111111", "positions_angstrom": [[7.891, 5.193, 6.623], [9.292, 1.917, 10.769], [6.822, 0.282, 8.353], [1.609, 0.13, 8.303], [1.944, 1.435, 10.564], [0.536, 1.276, 6.182], [8.693, 3.921, 7.287], [8.406, 7.182, 8.324], [7.596, 10.088, 15.416], [0.491, 7.145, 8.217], [8.765, 4.765, 10.374], [7.805, 1.743, 10.169], [2.058, 3.404, 5.673], [9.74, 7.282, 9.263], [9.661, 6.127, 10.423], [7.095, 8.897, 10.189], [4.563, 2.6, 8.562], [3.868, 8.83, 14.282], [3.763, 4.417, 12.964], [7.233, 5.121, 10.765], [5.439, 8.671, 8.056], [7.964, 5.837, 15.996], [3.94, 5.146, 5.534], [1.858, 6.798, 5.944], [2.317, 6.582, 10.532], [4.308, 0.776, 6.233], [5.944, 5.999, 11.225], [8.71, 8.97, 12.439], [6.03, 9.64, 9.207], [7.02, 7.79, 6.15], [4.141, 1.182, 12.186], [10.413, 8.106, 14.96], [7.302, 1.797, 8.619], [9.744, 8.76, 9.858], [4.41, 7.724, 5.788], [0.564, 7.515, 6.62], [7.224, 8.705, 11.788], [9.622, 7.086, 5.992], [4.414, 2.258, 5.484], [3.216, 2.147, 11.261], [6.387, 9.997, 12.458], [1.221, 1.483, 9.106], [6.127, 2.892, 8.659], [3.434, 6.524, 6.27], [5.022, 6.577, 10.011], [3.928, 3.719, 7.607], [5.436, 10.142, 5.876], [4.317, 1.161, 7.825], [8.194, 6.815, 6.744], [3.628, 3.622, 6.018], [8.135, 2.38, 7.335], [4.503, 3.618, 14.158], [0.884, 2.815, 6.602], [3.536, 6.479, 7.88], [10.163, 1.562, 9.458], [1.424, 10.497, 6.681], [8.848, 4.271, 8.848], [2.868, 0.084, 5.945], [5.616, 8.594, 6.439], [9.659, 0.706, 11.832], [0.703, 9.109, 6.363], [6.557, 7.264, 12.094], [2.804, 3.382, 12.162], [4.946, 10.214, 10.273], [10.112, 3.799, 6.514], [4.05, 2.739, 10.042], [3.54, 6.963, 9.436], [1.507, 2.741, 8.118], [3.033, 8.524, 9.75], [5.241, 8.04, 14.661], [4.852, 10.279, 11.887], [3.373, 10.075, 15.246], [3.61, 8.904, 19.029], [1.702, 9.121, 17.27], [10.547, 0.842, 21.427], [8.799, 10.226, 21.14], [10.328, 3.543, 18.798], [7.047, 9.904, 22.952], [8.798, 7.503, 20.948], [8.795, 2.253, 20.94], [8.691, 10.793, 13.902], [8.041, 1.99, 16.999], [3.454, 3.501, 19.178], [5.296, 8.757, 22.529], [1.834, 6.406, 17.504], [6.981, 8.964, 18.587], [1.796, 8.758, 22.533], [1.796, 4.98, 21.142], [5.338, 0.837, 17.356], [5.296, 10.227, 21.137], [8.796, 3.504, 22.526], [6.91, 4.544, 15.453], [8.797, 4.978, 21.14], [10.487, 10.773, 14.624], [10.609, 5.177, 17.551], [3.548, 2.211, 22.896], [3.551, 7.463, 22.905], [8.904, 6.631, 17.238], [7.046, 6.092, 21.431], [3.538, 1.035, 19.261], [1.743, 2.344, 18.691], [9.186, 9.867, 17.843], [5.294, 4.979, 21.141], [7.043, 7.464, 22.9], [7.046, 2.212, 22.894], [3.754, 6.342, 19.223], [1.268, 8.678, 11.508], [5.293, 7.504, 20.945], [3.861, 5.67, 15.904], [5.294, 2.253, 20.94], [10.543, 2.21, 22.899], [1.796, 10.228, 21.14], [3.546, 0.842, 21.425], [1.793, 7.506, 20.95], [4.942, 8.379, 16.959], [8.452, 2.708, 18.906], [8.798, 8.756, 22.531], [5.408, 7.719, 18.895], [3.545, 9.904, 22.953], [1.793, 2.255, 20.943], [5.295, 3.504, 22.526], [10.548, 9.903, 22.956], [10.544, 7.461, 22.908], [1.849, 7.848, 18.869], [10.546, 6.094, 21.434], [1.25, 9.488, 15.378], [1.795, 3.506, 22.528], [7.048, 0.841, 21.425], [3.545, 6.094, 21.433], [7.259, 10.583, 17.266], [1.729, 3.893, 17.287], [4.903, 3.686, 17.129], [6.853, 3.714, 19.03], [3.353, 4.946, 17.776], [3.547, 10.333, 17.503], [5.246, 2.445, 18.776], [7.046, 4.652, 22.954], [7.051, 6.566, 19.333], [8.834, 6.352, 14.714], [10.54, 0.872, 19.198], [10.478, 6.378, 19.262], [10.546, 4.651, 22.956], [8.706, 7.791, 18.863], [3.544, 4.652, 22.956], [6.604, 6.848, 16.285], [8.088, 3.122, 15.608], [9.377, 3.49, 11.241], [5.622, 7.743, 15.936], [2.109, 7.988, 10.68], [3.965, 9.184, 12.712], [2.749, 5.536, 13.445], [8.264, 2.152, 14.212], [2.099, 1.164, 17.17], [2.529, 7.927, 14.598], [7.12, 1.126, 19.28], [10.124, 6.785, 14.963], [10.165, 9.402, 11.372], [8.998, 4.403, 16.466], [10.166, 10.118, 18.751], [10.593, 8.945, 19.35], [4.986, 5.068, 12.103], [0.618, 5.875, 15.354], [5.12, 4.393, 15.529], [2.371, 6.185, 14.95]]}, "run_times": ["melt and quench of 2 cells with the learned potential PET-MAD, 64 runs (164 atoms): 2,103 to 6,297 s each on 4 vCPUs (AMD EPYC, Intel Xeon).", "r²SCAN relaxation, 128 runs (164 atoms): 118 to 925 s each on 16 vCPUs (AMD EPYC, Intel Xeon).", "HSE06 single point, 4 runs (164 atoms): 369 to 558 s each on 16 vCPUs (AMD EPYC)."]}